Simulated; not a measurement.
{"formula": "MgTi2O2(PO4)2", "space_group": "P2_1/c", "property": "electronic permittivity and Born charges", "method": {"name": "HSE06 perturbation theory, with the ions held, on the structure from r²SCAN", "program": "dft", "known_error": "In our tests of HSE06 on 19 crystals without moments, the electronic permittivity was typically 2% from the measured one, and at worst 35% too low."}, "notes": ["The indices and the reflectance, at normal incidence, hold well below the gap and above the vibrations, and the polarisability is by Clausius and Mossotti's relation. A single permittivity is a mean over directions, and the single index and the reflectance follow from the mean electronic permittivity. The principal indices are listed lowest first, and the birefringence is their spread.", "Tensors have x along a and y in the plane of a and b, and a Born tensor is that of the atom at its site's listed position, with a row for each direction of the field. An element's sites are numbered in the structure's order.", "The structure's stability wasn't tested in HSE06.", "The remaining notes are on the crystal's structure and ground state.", "In a wide-gap oxide of Ti, V, Nb, Ta, Mo or W, the gap in r²SCAN is typically 0 to 15% below the measured edge of absorption, by our tests."], "values": {"electronic_permittivity": 3.35, "refractive_index": 1.83, "principal_refractive_indices": [1.772, 1.799, 1.919], "birefringence": 0.147, "reflectance_below_the_gap": 0.086, "electronic_polarisability_Å3_per_formula_unit": 18.2, "electronic_permittivity_tensor": [[3.47, 0, -0.22], [0, 3.14, 0], [-0.22, 0, 3.45]], "born_charges_e": [{"site": "Mg", "mean": 2.34, "tensor": [[2.35, 0.29, 0], [0.18, 2.44, 0.28], [-0.32, -0.23, 2.22]]}, {"site": "Ti", "mean": 5.01, "tensor": [[5.39, 0.16, -0.76], [0.6, 4.24, 0.85], [-0.76, 0.46, 5.4]]}, {"site": "P", "mean": 4.45, "tensor": [[4.68, 0.26, 0.23], [0.45, 4.5, -0.21], [0.34, -0.06, 4.18]]}, {"site": "O1", "mean": -2.06, "tensor": [[-2.62, -0.67, -0.8], [-0.65, -1.9, -0.27], [-0.73, -0.27, -1.67]]}, {"site": "O2", "mean": -1.98, "tensor": [[-1.35, -0.47, 0.2], [-0.37, -2.46, 0.63], [0.24, 0.84, -2.13]]}, {"site": "O3", "mean": -2.28, "tensor": [[-2.41, -0.31, 1.71], [-0.25, -1.18, 0.05], [1.63, 0.16, -3.25]]}, {"site": "O4", "mean": -2.11, "tensor": [[-1.38, -0.73, 0.57], [-0.62, -2.77, 1.34], [0.46, 1.34, -2.19]]}, {"site": "O5", "mean": -2.2, "tensor": [[-3.48, -1.03, -1.14], [-1.28, -1.65, -0.55], [-1.02, -0.39, -1.46]]}]}, "structure": {"cell": {"a": 7.36, "b": 7.404, "c": 7.323, "beta": 119.47}, "sites": [["Mg", "2a", 0, 0, 0], ["Ti", "4e", 0.2665, 0.2225, 0.793], ["P", "4e", 0.2444, 0.6216, 0.9947], ["O", "4e", 0.0593, 0.7481, 0.4134], ["O", "4e", 0.2139, 0.0034, 0.3136], ["O", "4e", 0.2313, 0.1607, 1.0015], ["O", "4e", 0.2592, 0.5083, 0.1768], ["O", "4e", 0.443, 0.7336, 0.0716]], "relaxed_in": "r²SCAN", "starting_structure": "a calculated one from the Materials Project"}, "ground_state": {"method": "r²SCAN", "program": "dft", "energy_above_hull_meV_per_atom": 0, "magnetic_order": "none"}, "run_times": {"this_property": ["HSE06 single point (30 atoms, 8 k-points): 19 s on 16 vCPUs (AMD EPYC).", "HSE06 DFPT permittivity and Born charges with their ground state (30 atoms, 8 k-points): 6.3 min on 16 vCPUs (AMD EPYC).", "Together these used 1.8 vCPU-hours."]}}